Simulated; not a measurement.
{"formula": "(O2)Zn2F5", "space_group": "Cmmm", "property": "plasma frequency and Fermi velocity", "method": {"name": "r²SCAN", "program": "The DFT code and BoltzTraP2 26.3.1", "known_error": "In our tests on 28 metals, its plasma frequencies missed the measured ones by 13% in the median and were mostly too high, most of all in the magnets Fe and FeSn, at 1.7 and 2.6 times the measured."}, "notes": ["BoltzTraP2 interpolated the bands from 820 irreducible k-points. The sums over the Fermi surface are at 300 K, without spin–orbit coupling. The plasma frequency is Drude's, unscreened. All electrons are taken to have one mean free path λ, which isn't calculated. Correlations that make electrons heavier are left out.", "These are the figures of the magnetic order that is given, and can change much with that order.", "The remaining notes are on the crystal's structure and ground state.", "r²SCAN can give a metal moments that are too large, or that the real one lacks, and can choose the wrong order."], "caution": "The crystal's structure or ground state is in some doubt; see the notes after the results.", "structure": {"cell": {"a": 4.084, "b": 12.678, "c": 3.976}, "sites": [["Zn", "4i", 0, 0.1548, 0], ["O", "4j", 0, 0.4546, 0.5], ["F", "2a", 0, 0, 0], ["F", "4i", 0, 0.3149, 0], ["F", "4j", 0, 0.1457, 0.5]], "relaxed_in": "r²SCAN", "starting_structure": "a calculated one from the Alexandria database"}, "values": {"plasma_frequency_eV": 1.11, "rms_fermi_velocity_1e5_m_per_s": 1.15, "resistivity_times_mean_free_path_1e-16_ohm_m2": 56.7, "lowest_plasma_frequency_eV": 0.37, "highest_plasma_frequency_eV": 1.66, "resistivity_times_mean_free_path_along_best_axis_1e-16_ohm_m2": 34.9, "resistivity_times_mean_free_path_along_worst_axis_1e-16_ohm_m2": 333, "spin_polarisation_of_current_percent": 97}, "ground_state": {"method": "r²SCAN", "program": "dft", "energy_above_hull_meV_per_atom": 41, "magnetic_order": "ferromagnetic"}, "notes_on_the_results": {"notes": ["The plasma frequency is 1.66 eV along c, 0.89 along a and 0.37 along b, with a root mean square of 1.11.", "The resistivity times λ is 34.9 × 10⁻¹⁶ Ω m² along c, 47.0 along a and 333 along b, with a harmonic mean of 56.7.", "The mean plasma frequency is 1.10 eV for the majority spin and 0.14 eV for the minority spin, which add in squares. In these sums the two spins have 0.39 and 0.01 states per eV and atom, with root-mean-square velocities of 1.16 and 0.81 × 10⁵ m/s. With one relaxation time, the current's spin polarisation is 97%, in favour of the majority spin.", "The remaining notes are on the crystal's structure and ground state.", "The crystal's O₂ or O₃ groups have unpaired electrons, which r²SCAN spreads into a band. The superoxides of K, Rb and Cs are really insulators (Kováčik et al., 2012, arXiv:1206.1423), and this crystal may well be one too."]}, "run_times": {"this_property": ["r²SCAN single point with band energies, 6 runs (9 atoms, 864 k-points, spin-polarised): from 8 s (bands at 410 k-points) to 16 s (bands at 320 k-points) on 16 vCPUs (AMD EPYC), summing to 80 s.", "BoltzTraP2, band interpolation and Boltzmann transport, 3 runs (9 atoms, 7 bands): from 4 s (129 irreducible k-points) to 6 s (820 irreducible k-points) on 4 vCPUs (AMD EPYC), summing to 14 s.", "Together these used 22 vCPU-minutes."]}}